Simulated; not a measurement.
{"formula": "VO(H2PO2)2·H2O", "space_group": "C2/c", "property": "magnetic ground state among collinear orders", "method": {"name": "r²SCAN+U+rVV10 (U = 1 eV on V)", "program": "dft", "known_error": "On oxides and halides with a U in our tests, it told rightly whether a magnet has a net moment or is an antiferromagnet in 158 of 184, missed measured ordered moments by 0.3 μB on average, and gave an order to 10 of 11 that really have none. Its competing phases and elements may have used any of our builds. Put on one zero, their energies agreed within 0.13 meV per atom in nine of ten, but about one magnetic run in fifty ended in another state."}, "notes": ["The moments are spins alone, and a site's is that within a sphere whose radius is about 0.4 of its atom's shortest bond.", "A label such as O1 counts that element's sites, in the structure's order.", "A U can give moments to a compound with one d electron that really has none, as it does the metal SrVO₃, and VO₂, whose ions really pair."], "caution": "Some of these results are doubtful; see the notes after them.", "values": {"magnetic_order": "ferromagnetic", "kind_of_order_is_decided_in_this_method": false, "net_moment_μB_per_formula_unit": 1.0, "magnetisation_T": 0.078, "site_moments_μB": {"V": 0.73, "O1": -0.13}, "list_of_orders": [{"order": "parallel spins", "energy_meV_per_magnetic_atom": 0}, {"order": "spins opposed in none of the V–V pairs at 5.11 Å, half at 5.32 Å and half at 7.17 Å", "energy_meV_per_magnetic_atom": 0.0}, {"order": "spins opposed in none of the V–V pairs at 5.11 Å, all at 5.32 Å and all at 7.17 Å", "energy_meV_per_magnetic_atom": 0.0}, {"order": "spins opposed in half of the V–V pairs at 5.11 Å, all at 5.32 Å and half at 7.17 Å", "energy_meV_per_magnetic_atom": 0.2}, {"order": "spins opposed in all of the V–V pairs at 5.11 Å, none at 5.32 Å and all at 7.17 Å", "energy_meV_per_magnetic_atom": 0.3}]}, "structure": {"cell": {"a": 12.005, "b": 7.858, "c": 7.445, "beta": 122.11}, "sites": [["V", "4e", 0, 0.2421, 0.25], ["H", "8f", 0.0323, 0.1112, 0.8758], ["H", "8f", 0.1831, 0.3538, 0.8484], ["H", "8f", 0.2122, 0.491, 0.6134], ["P", "8f", 0.2312, 0.3339, 0.7142], ["O", "4e", 0, 0.4451, 0.25], ["O", "4e", 0, 0.9595, 0.25], ["O", "8f", 0.1226, 0.2074, 0.143], ["O", "8f", 0.1504, 0.1989, 0.5478]], "relaxed_in": "r²SCAN+U+rVV10 (U = 1 eV on V)", "starting_structure": "a calculated one from the Alexandria database"}, "ground_state": {"method": "r²SCAN+U+rVV10", "program": "dft", "energy_above_hull_meV_per_atom": 106}, "notes_on_the_results": {"notes": ["By their coarse meshes of k-points, the list's energies can be several meV off.", "The lowest orders that were compared lie within 1 meV per magnetic atom of each other, so in this method the crystal would order only below about 10 K, if at all, unless other pairs of spins couple more strongly.", "The magnetic order is undecided, since the lowest states are too close to rank with confidence. One of them has opposed spins and no net moment, and the values are for another.", "This is the lowest state found from 11 collinear starts. The list's distances and energies, per V, are from rougher runs with fewer k-points, on the structure relaxed from parallel spins. With the full k-points, and relaxed only where that promised a gain, the best other state lies within 0.1 meV per V of it. In the rougher runs, an opposed order at +0.3 meV per V has a gap in r²SCAN+U+rVV10 that is 0.17 eV wider than parallel spins'. The list leaves out further states, from +0.2 up.", "The electrons with a U may settle in several states, and this is the lowest that a search found in this cell."]}}